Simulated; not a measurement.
{"formula": "Sr2La2Cu3FeO10", "space_group": "Pbam", "property": "relaxed structure and formation energy", "method": {"name": "r²SCAN+U (U = 2.5 eV on Fe)", "program": "dft", "known_error": "On oxides and halides with a U in our tests, it missed measured formation enthalpies by 0.03 eV per atom and volumes by 1% on average. Its competing phases and elements may have used any of our builds. Put on one zero, their energies agreed within 0.13 meV per atom in nine of ten, but about one magnetic run in fifty ended in another state."}, "notes": ["A learned potential took the relaxation's first steps, and DFT finished it. No distortion of lower symmetry was looked for, except any that an order of spins or orbitals brings, so the crystal may be unstable against one.", "The hull is built from a list of measured and predicted phases of these elements, in the same method. Most of those were relaxed by a learned potential and then loosely by DFT, which in a few left the potential's cell as it was.", "The energies of the metals with a U, and of O₂, F₂ and Cl₂, each have a shift that is fitted to measured formation enthalpies.", "The states at the Fermi level are averaged over about 0.1 eV.", "A label such as Cu1 counts that element's sites, in the structure's order.", "Our list of phases has no other structure of this formula, so none was compared.", "The relaxed crystal is itself among the listed phases, one from the Materials Project.", "r²SCAN binds monovalent Cu in oxides too weakly against divalent Cu and the metal, by about 0.1 eV for each Cu atom in our test against measurement. So it makes Cu₂O unstable against CuO and Cu, though the real one is stable.", "r²SCAN+U can choose the wrong magnetic order, or give one to a crystal that really has none."], "caution": "Some of these results are doubtful; see the notes after them.", "structure": {"cell": {"a": 10.75, "b": 10.747, "c": 3.891}, "sites": [["Sr", "4g", 0.0247, 0.2535, 0], ["La", "4g", 0.2434, 0.529, 0], ["Cu", "2b", 0, 0, 0.5], ["Cu", "4h", 0.2242, 0.777, 0.5], ["Fe", "2d", 0, 0.5, 0.5], ["O", "2a", 0, 0, 0], ["O", "2c", 0, 0.5, 0], ["O", "4g", 0.2232, 0.7807, 0], ["O", "4h", 0.1038, 0.6526, 0.5], ["O", "4h", 0.1283, 0.114, 0.5], ["O", "4h", 0.1607, 0.4061, 0.5]], "relaxed_in": "r²SCAN+U (U = 2.5 eV on Fe)", "before_relaxation": {"source": "a calculated one from the Materials Project", "space_group": "Pbam", "cell": {"a": 10.702, "b": 10.782, "c": 3.991}, "sites": [["Sr", "4g", 0.0184, 0.2515, 0], ["La", "4g", 0.245, 0.5285, 0], ["Cu", "2b", 0, 0, 0.5], ["Cu", "4h", 0.232, 0.7713, 0.5], ["Fe", "2d", 0, 0.5, 0.5], ["O", "2a", 0, 0, 0], ["O", "2c", 0, 0.5, 0], ["O", "4g", 0.2321, 0.7719, 0], ["O", "4h", 0.1028, 0.6535, 0.5], ["O", "4h", 0.1284, 0.1164, 0.5], ["O", "4h", 0.1648, 0.4107, 0.5]]}}, "values": {"formation_energy_eV_per_atom": -2.351, "energy_above_hull_meV_per_atom": 0, "band_gap_eV": 0.0, "states_at_fermi_level_per_eV_per_atom": 0.13, "unenhanced_sommerfeld_coefficient_mJ_per_K2_per_mol_of_atoms": 0.31, "density_g_per_cm3": 6.35, "volume_Å3_per_atom": 12.49, "magnetic_order": "antiferromagnetic", "kind_of_order_is_decided_in_this_method": true, "net_moment_μB_per_formula_unit": 0.0, "dimensions_of_bonding": 3, "is_polar": false, "nearest_neighbours_Å": {"Cu–O": 1.84, "Fe–O": 1.95, "La–O": 2.51, "Sr–O": 2.59}, "neighbours": {"Sr": "10 O at 2.59 to 2.93 Å", "La": "10 O at 2.51 to 2.79 Å", "Cu1": "4 O (2 at 1.84 and 2 at 1.95 Å) [CuO₄ square]", "Cu2": "5 O (2 at 1.86, 2 at 1.95 and 1 at 2.36 Å) [CuO₅ square pyramid]", "Fe": "6 O (2 at 1.95, 2 at 1.98 and 2 at 2.00 Å) [FeO₆ octahedron, angles 86 to 94°]", "O1 and O3": "2 Cu at 1.95 Å (178 to 180° apart), 2 Sr at 2.69 to 2.74 Å and 2 La at 2.69 to 2.78 Å", "O2": "2 Fe at 1.95 Å (180° apart), 2 La at 2.63 Å and 2 Sr at 2.66 Å", "O4": "1 Cu at 1.86 Å, 1 Fe at 1.98 Å (Cu–O–Fe 170°), 2 Sr at 2.59 Å and 2 La at 2.79 Å", "O5": "2 Cu at 1.84 and 2.36 Å, 2 La at 2.55 Å and 2 Sr at 2.70 Å", "O6": "1 Cu at 1.86 Å, 1 Fe at 2.00 Å (Cu–O–Fe 162°), 2 La at 2.51 Å and 2 Sr at 2.93 Å"}, "shortest_distances_of_other_pairs_Å": {"La–Fe": 3.28, "Sr–Fe": 3.3, "La–Cu": 3.31, "Sr–Cu": 3.32, "Cu–Cu": 3.4, "Sr–La": 3.47, "Cu–Fe": 3.81, "Sr–Sr": 3.89, "La–La": 3.89, "Fe–Fe": 3.89}, "lowest_mixture_of_other_formulas": [{"formula": "La2CuFeO6", "space_group": "P2_1/c", "share_of_atoms": 0.556, "formation_energy_eV_per_atom": -2.605, "structure_is_by_analogy": true}, {"formula": "SrCuO2", "space_group": "Cmcm", "share_of_atoms": 0.444, "formation_energy_eV_per_atom": -2.015, "structure_is_from": "the Materials Project"}], "energy_above_that_mixture_meV_per_atom": -8}, "notes_on_the_results": {"notes": ["Through its 10 O, Sr shares faces with 2 Sr, 3 La, 2 Cu and 2 Fe, edges with 1 La and 4 Cu, and corners with 4 Sr and 6 La. Through its 10 O, La shares faces with 3 Sr, 2 La, 2 Cu and 2 Fe, edges with 1 Sr and 4 Cu, and corners with 6 Sr and 4 La. Through its 4 O, Cu1 shares edges with 4 Sr and 4 La, and corners with 4 Cu (Cu–O–Cu 174 to 180°). Through its 5 O, Cu2 shares faces with 2 Sr and 2 La, edges with 2 Sr and 2 La, and corners with 3 Cu (Cu–O–Cu 174 to 178°) and 2 Fe. Through its 6 O, Fe shares faces with 4 Sr and 4 La, and corners with 4 Cu and 2 Fe (Fe–O–Fe 180°).", "The formation energy is relative to fcc Sr (ferromagnetic in r²SCAN, unlike the real metal; the moments lower that metal by about 8 meV per Sr atom), double hcp La, fcc Cu, Fe's fitted energy and O₂'s fitted energy.", "Occupations of the d shells' natural orbitals, out of 1 for each spin, with U = 2.5 eV on Fe: Fe, majority 1.00 × 3, 0.98, 0.97 and minority 0.28, 0.27, 0.12, 0.11 × 2.", "The electrons with a U may settle in several states, and this is the lowest that a search found in this cell.", "The crystal comes out as a metal with its U, which suits insulators: a U favours moments, and an order of charges or orbitals that would open a gap can be missed."]}, "run_times": {"relaxation_and_ground_state": ["The learned potential PET-OMat, first guess at the structure, which DFT may not use (36 atoms): 8 s on 4 vCPUs (Intel Xeon).", "r²SCAN+U single point, 22 runs: from 16 s (36 atoms, 24 k-points, spin-polarised) to 3.0 min (72 atoms, 120 k-points, spin-polarised) on 16 vCPUs (AMD EPYC), summing to 14 min.", "r²SCAN+U single point (36 atoms, 24 k-points, spin-polarised): 53 s on 4 vCPUs (AMD EPYC).", "r²SCAN+U search for the lowest filling of the orbitals, 2 runs (spin-polarised, light settings): 93 s (72 atoms, 4 k-points) and 1.7 min (36 atoms, 6 k-points) on 4 vCPUs (AMD EPYC).", "r²SCAN+U relaxation, 2 runs (spin-polarised): 71 s (36 atoms, 90 k-points, 6 steps) and 3.0 min (72 atoms, 120 k-points, 4 steps) on 16 vCPUs (AMD EPYC).", "r²SCAN+U single point with band energies (72 atoms, 120 k-points, bands at 84 k-points, spin-polarised): 4.0 min on 16 vCPUs (AMD EPYC).", "Together these used 6.1 vCPU-hours."]}}